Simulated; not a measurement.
{"formula": "YMo2SbO9", "space_group": "C2/c", "property": "band gap", "method": {"name": "HSE06, without phonons or spin–orbit coupling, but for the values that name the coupling", "program": "dft"}, "notes": ["HSE06's band edges were sought on its k-mesh, at points where the ground state's bands lie at or near their edges, and where its own levels pointed to a narrower gap. So a place that symmetry doesn't fix is usually taken from those bands, and is only rough.", "The change that spin–orbit coupling makes to the gap is from HSE06 made self-consistent with it.", "Coordinates of k are in the reciprocal axes of the conventional cell."], "structure": {"cell": {"a": 12.914, "b": 14.119, "c": 10.712, "beta": 123.86}, "sites": [["Y", "4e", 0, 0.1258, 0.25], ["Y", "4e", 0, 0.6714, 0.25], ["Mo", "8f", 0.1533, 0.1067, 0.0267], ["Mo", "8f", 0.2464, 0.1879, 0.6957], ["Sb", "8f", 0.135, 0.4822, 0.5343], ["O", "8f", 0.0182, 0.4416, 0.6011], ["O", "8f", 0.0806, 0.0147, 0.899], ["O", "8f", 0.0831, 0.2141, 0.9341], ["O", "8f", 0.1176, 0.263, 0.2729], ["O", "8f", 0.1343, 0.0883, 0.176], ["O", "8f", 0.1402, 0.1648, 0.5046], ["O", "8f", 0.1791, 0.269, 0.7549], ["O", "8f", 0.1876, 0.4085, 0.9231], ["O", "8f", 0.2133, 0.4232, 0.2013]], "relaxed_in": "r²SCAN", "starting_structure": "a calculated one from the Materials Project"}, "values": {"band_gap_eV": 4.23, "gap_type": "indirect", "valence_top_at": "Γ", "conduction_bottom_at": "near k = (0.42, 0, 0.08)", "least_direct_gap_eV": 4.27, "least_direct_gap_at": "near k = (0.36, 0, 0.1)", "band_gap_with_spin_orbit_eV": 4.22, "least_direct_gap_with_spin_orbit_eV": 4.27}, "ground_state": {"method": "r²SCAN", "program": "dft", "energy_above_hull_meV_per_atom": 0, "band_gap_eV": 3.45, "band_gap_with_spin_orbit_eV": 3.44, "magnetic_order": "none"}, "notes_on_the_results": {"notes": ["At their nearest, the two edges' k-points lie 0.28 Å⁻¹ apart."], "on_the_method": {"known_error": "In our tests on 35 oxides of early transition metals to which it gave over 4 eV, HSE06's gap was always wider than the measured one, mostly an edge of absorption, by 1.0 eV on average."}}, "run_times": {"this_property": ["HSE06 single point with band energies, 2 runs (52 atoms): 49 s (9 k-points, bands at 2 k-points) and 78 s (8 k-points, bands at 5 k-points) on 32 vCPUs (AMD EPYC).", "HSE06+SOC single point with band energies (52 atoms, 9 k-points, bands at 2 k-points): 4.3 min on 32 vCPUs (AMD EPYC).", "Together these used 3.4 vCPU-hours."]}}